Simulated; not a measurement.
{"formula": "La4GeP2S", "space_group": "P2/m", "property": "plasma frequency and Fermi velocity", "method": {"name": "r²SCAN+rVV10", "program": "The DFT code and BoltzTraP2 26.3.1", "known_error": "In our tests on 28 metals, its plasma frequencies missed the measured ones by 13% in the median and were mostly too high, most of all in the magnets Fe and FeSn, at 1.7 and 2.6 times the measured."}, "notes": ["BoltzTraP2 interpolated the bands from 1808 irreducible k-points. The sums over the Fermi surface are at 300 K, without spin–orbit coupling. The plasma frequency is Drude's, unscreened. All electrons are taken to have one mean free path λ, which isn't calculated. Correlations that make electrons heavier are left out."], "structure": {"cell": {"a": 7.419, "b": 4.275, "c": 7.436, "beta": 109.34}, "sites": [["La", "2m", 0.2466, 0, 0.7442], ["La", "2n", 0.2532, 0.5, 0.2551], ["Ge", "1a", 0, 0, 0], ["P", "1f", 0, 0.5, 0.5], ["P", "1g", 0.5, 0, 0.5], ["S", "1e", 0.5, 0.5, 0]], "relaxed_in": "r²SCAN+rVV10", "starting_structure": "a calculated one from the Alexandria database"}, "values": {"plasma_frequency_eV": 1.68, "rms_fermi_velocity_1e5_m_per_s": 4.63, "resistivity_times_mean_free_path_1e-16_ohm_m2": 83.7, "lowest_plasma_frequency_eV": 1.38, "highest_plasma_frequency_eV": 1.91, "resistivity_times_mean_free_path_along_best_axis_1e-16_ohm_m2": 63.3, "resistivity_times_mean_free_path_along_worst_axis_1e-16_ohm_m2": 116}, "ground_state": {"method": "r²SCAN+rVV10", "program": "dft", "energy_above_hull_meV_per_atom": 28, "magnetic_order": "none"}, "notes_on_the_results": {"notes": ["The plasma frequency is 1.91 eV along b, 1.69 at 4° from [10−1] and 1.38 at 4° from [101], with a root mean square of 1.68. On their own k-mesh, these sums have 0.14 states per eV and atom at the Fermi level.", "The resistivity times λ is 63.3 × 10⁻¹⁶ Ω m² along b, 87.3 at 7° from [10−1] and 116 at 7° from [101], with a harmonic mean of 83.7."]}, "run_times": {"this_property": ["r²SCAN+rVV10 single point with band energies, 7 runs (8 atoms, 224 k-points): from 11 s (bands at 100 k-points) to 36 s (bands at 1,808 k-points) on 16 vCPUs (AMD EPYC), summing to 2.1 min.", "BoltzTraP2, band interpolation and Boltzmann transport, 4 runs (8 atoms, 5 bands): from 3 s (100 irreducible k-points) to 14 s (1,808 irreducible k-points) on 4 vCPUs (Intel Xeon), summing to 24 s.", "Together these used 35 vCPU-minutes."]}}